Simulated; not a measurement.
{"formula": "CaY3Co", "space_group": "Pm-3m", "property": "altermagnetism and spin splitting", "method": {"name": "r²SCAN", "program": "dft", "known_error": "Its classing of a given order agreed with a second analysis for all 137 antiferromagnets in our tests, so it is as sure as the calculated order and structure."}, "notes": ["The remaining notes are on the crystal's structure and ground state.", "r²SCAN puts the magnetic metals Cr, Fe and Co too low in energy beside many of their compounds, so one that has been made can seem unstable, most of all where that element is among its competing phases.", "r²SCAN can give a metal moments that are too large, or that the real one lacks, and can choose the wrong order."], "structure": {"cell": {"a": 5.358}, "sites": [["Ca", "1a", 0, 0, 0], ["Y", "3c", 0, 0.5, 0.5], ["Co", "1b", 0.5, 0.5, 0.5]], "relaxed_in": "r²SCAN", "starting_structure": "a calculated one from the Alexandria database"}, "values": {"is_altermagnet": false, "largest_spin_moment_within_a_sphere_μB": 0.62}, "ground_state": {"method": "r²SCAN", "program": "dft", "energy_above_hull_meV_per_atom": 77, "magnetic_order": "antiferromagnetic"}, "notes_on_the_results": {"notes": ["In the calculated order, spins are opposed in 1/3 of the Co–Co pairs at 5.36 Å and in 2/3 at 7.58 Å. The real crystal's pattern can be another.", "It isn't an altermagnet, since a translation takes one spin's atoms to the other's, which makes the two spins' bands the same at every k-point. None of the orders that were searched is one."]}}